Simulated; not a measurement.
{"formula": "CaCeInCl6", "space_group": "P-31c", "property": "effective masses", "method": {"name": "r²SCAN+U without spin–orbit coupling or phonons, as the bare bands' conductivity masses, averaged over each edge's carriers at 300 K", "program": "The DFT code and BoltzTraP2 26.3.1"}, "notes": ["A carrier's mass is the harmonic mean over directions.", "The distance to the next band is the least at one k-point, among the states within 0.1 eV of the edge.", "A density-of-states mass is that of one band with both spins which would hold as many carriers.", "Spin–orbit coupling on its heavy atoms can change the masses markedly.", "The moments are held in their order, which a real crystal may have lost at 300 K. Another order, even of nearly the same energy, can halve or double a heavy mass.", "Values are capped at 50 mₑ. A heavier mass is only rough, and the interpolation's noise can make it far too light.", "These masses can depend strongly on the U, and with the same U two codes differed by a quarter in one of our tests. Real carriers in such a crystal may hop as small polarons, which are left out.", "The remaining notes are on the crystal's structure and ground state.", "In our tests on UO₂, CeO₂ and CeF₃, the gap in r²SCAN+U was about 1 to 3 eV too narrow (against the measured gaps in Chen and Kaltsoyannis, J. Phys. Chem. C 126, 11426, 2022; Lukens et al., Chemical Science, 2023; and Itoh et al., Journal of Luminescence, 2009).", "r²SCAN+U can choose the wrong magnetic order, or give one to a crystal that really has none."], "caution": "Some of these results are doubtful; see the notes after them.", "structure": {"cell": {"a": 7.247, "c": 13.214}, "sites": [["Ca", "2c", "1/3", "2/3", 0.25], ["Ce", "2d", "2/3", "1/3", 0.25], ["In", "2b", 0, 0, 0], ["Cl", "12i", 0.0034, 0.3701, 0.1346]], "relaxed_in": "r²SCAN+U (U = 1 eV on Ce)", "starting_structure": "a calculated one from the Alexandria database"}, "values": {"electron_mass_mₑ": "over 50", "electron_masses_by_direction_mₑ": {"in the ab plane": "over 50", "along c": "over 50"}, "electron_density_of_states_mass_mₑ": 34, "effective_density_of_conduction_states_at_300_K_per_cm3": 5e+21, "conduction_bottom_at": "M", "distance_to_the_next_conduction_band_of_its_spin_eV": 0.0, "distance_to_the_conduction_bottom_of_the_other_spin_eV": 0.83, "hole_mass_mₑ": "over 50", "hole_masses_by_direction_mₑ": {"in the ab plane": "over 50", "along c": "over 50"}, "hole_density_of_states_mass_mₑ": 22, "effective_density_of_valence_states_at_300_K_per_cm3": 2.5e+21, "valence_top_at": "Γ", "distance_to_the_next_valence_band_of_its_spin_eV": 0.0, "distance_to_the_valence_top_of_the_other_spin_eV": 0.59}, "ground_state": {"method": "r²SCAN+U", "program": "dft", "energy_above_hull_meV_per_atom": 40, "magnetic_order": "ferromagnetic", "kind_of_order_is_decided_in_this_method": false}, "notes_on_the_results": {"notes": ["Electrons, whose edge lies at M: 350 mₑ in the ab plane and 610 along c, with a harmonic mean of 410. Their density-of-states mass, that of one band with both spins which would hold as many carriers as all their valleys do, is 34.0 mₑ. Two bands of one spin meet at the edge, to within 5 meV. The other spin's edge lies about 0.83 eV higher.", "The valence band comes within 0.02 eV of its top at M too.", "Holes, whose edge lies at Γ: 7400 mₑ in the ab plane and 2800 along c, with a harmonic mean of 4800. Their band comes within 0.02 eV of that edge at M, where the gap counts as direct. Their density-of-states mass, that of one band with both spins which would hold as many carriers as all their valleys do, is 21.7 mₑ. At the edge's own wavevector, the next band of its spin lies 0.01 eV lower. Among the states within 0.1 eV of the edge, that vertical distance falls to zero. The other spin's edge lies about 0.59 eV lower.", "HSE06 puts a band edge in another valley, so the masses may differ from these.", "The gap of these bands, 2.15 eV, is well under HSE06's, 4.39, so their edges may be other states than the real ones, or have other shapes.", "The conduction band may be cerium's 4f, which r²SCAN misplaces.", "The remaining notes are on the crystal's structure and ground state.", "The magnetic order is undecided, since the lowest states are too close to rank with confidence. The spins lie 7.2 Å or more apart and hardly couple, so they would be paramagnetic at all but the lowest temperatures."], "on_the_method": {"known_error": "We have no test on magnets or on bands as narrow as its electrons' and holes', whose masses depend strongly on the functional and the U, and whose real carriers often hop as small polarons."}}, "run_times": {"this_property": ["r²SCAN+U single point with band energies, 5 runs (18 atoms, 75 k-points, spin-polarised): from 27 s (bands at 1 k-point) to 3.8 min (bands at 320 k-points) on 16 vCPUs (Intel Xeon), summing to 8.5 min.", "BoltzTraP2, band interpolation and Boltzmann transport (18 atoms, 8 bands, 24 irreducible k-points): 4 s on 4 vCPUs (AMD EPYC).", "Together these used 2.3 vCPU-hours."]}}